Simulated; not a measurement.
{"formula": "CuHg2NiF8", "space_group": "P-1", "property": "relaxed structure and formation energy", "method": {"name": "r²SCAN+U (U = 3 eV on Cu and 2.4 eV on Ni)", "program": "our DFT code", "known_error": "On oxides, oxysalts and halides of mono- and divalent Cu in our tests, each left out of the fit of its elements' energies, it missed measured formation enthalpies by 0.02 eV per atom on average. Its competing phases and elements may have used any of our builds. Put on one zero, their energies agreed within 0.13 meV per atom in nine of ten, but about one magnetic run in fifty ended in another state."}, "notes": ["A learned potential took the relaxation's first steps, and DFT finished it. No distortion of lower symmetry was looked for, except any that an order of spins or orbitals brings, so the crystal may be unstable against one.", "The values with spin–orbit coupling rest on a further run, with no atom moved and the spins started along c. All the others leave it out. In our tests on six compounds, our DFT code and VASP differed by 0.01 eV per atom on average in the coupling's effect on the formation energy.", "The hull is built from a list of measured and predicted phases of these elements, in the same method. Most of those were relaxed by a learned potential and then loosely by DFT, which in a few left the potential's cell as it was.", "The energies of the metals with a U, and of O₂, F₂ and Cl₂, each have a shift that is fitted to measured formation enthalpies.", "In our tests on fluorides of Cr and Co, the method favoured the metal's higher valence by about 0.2 eV per metal atom, which bears on the energy above the hull.", "A label such as F1 counts that element's sites, in the structure's order.", "Our list of phases has no other structure of this formula, so none was compared.", "Its gap is called direct or indirect in the zone of the magnetic cell, which is twice as large as the crystal's primitive cell and folds its bands.", "In our tests on five chlorides and bromides, the gap in r²SCAN with a U was up to 1.5 eV too narrow. We have tested no fluoride, whose gap may be several eV too narrow.", "r²SCAN+U can choose the wrong magnetic order, or give one to a crystal that really has none.", "Where Cu is beyond divalent, the gap and the moments can be false: r²SCAN with a U gave both to LaCuO₃, whose films are paramagnetic metals (Wang et al., arXiv:2504.07369, 2025)."], "caution": "Some of these results are doubtful; see the notes after them.", "values": {"formation_energy_eV_per_atom": -1.808, "energy_above_hull_meV_per_atom": 53, "band_gap_eV": 2.1, "gap_is_direct": true, "least_direct_gap_eV": 2.1, "density_g_per_cm3": 7.12, "volume_Å3_per_atom": 13.12, "magnetic_order": "antiferromagnetic", "kind_of_order_is_decided_in_this_method": false, "net_moment_μB_per_formula_unit": 0.0, "formation_energy_with_spin_orbit_eV_per_atom": -1.797, "band_gap_with_spin_orbit_eV": 2.04, "dimensions_of_bonding": 3, "is_polar": false, "nearest_neighbours_Å": {"Cu–F": 1.9, "Ni–F": 1.96, "Hg–F": 2.25}, "neighbours": {"Cu": "6 F (2 at 1.90, 2 at 1.91 and 2 at 2.66 Å) [CuF₄ square]", "Hg": "7 F at 2.25 to 2.45 Å", "Ni": "6 F (2 at 1.96, 2 at 2.05 and 2 at 2.09 Å) [NiF₆ octahedron, angles 77 to 103°]", "F1": "1 Ni at 2.05 Å, 2 Hg at 2.41 and 2.45 Å and 1 Cu at 2.66 Å", "F2": "1 Cu at 1.91 Å, 1 Ni at 2.09 Å (Cu–F–Ni 120°) and 1 Hg at 2.36 Å", "F3": "1 Cu at 1.90 Å and 2 Hg at 2.29 and 2.37 Å", "F4": "1 Ni at 1.96 Å and 2 Hg at 2.25 and 2.32 Å"}, "shortest_distances_of_other_pairs_Å": {"Hg–Ni": 3.34, "Hg–Hg": 3.45, "Cu–Ni": 3.46, "Cu–Hg": 3.54}, "lowest_mixture_of_other_formulas": [{"formula": "CuHgF4", "space_group": "I4/mcm", "share_of_atoms": 0.5, "formation_energy_eV_per_atom": -1.755, "structure_is_by_analogy": true}, {"formula": "HgF2", "space_group": "Fm-3m", "share_of_atoms": 0.25, "formation_energy_eV_per_atom": -1.628, "structure_is_from": "the Materials Project"}, {"formula": "NiF2", "space_group": "P4_2/mnm", "share_of_atoms": 0.25, "formation_energy_eV_per_atom": -2.309, "structure_is_from": "the Materials Project"}], "energy_above_that_mixture_meV_per_atom": 53}, "structure": {"cell": {"a": 4.41, "b": 5.182, "c": 6.922, "alpha": 86.26, "beta": 89.48, "gamma": 86.15}, "sites": [["Cu", "1a", 0, 0, 0], ["Hg", "2i", 0.4116, 0.5211, 0.7418], ["Ni", "1b", 0, 0, 0.5], ["F", "2i", 0.108, 0.283, 0.2957], ["F", "2i", 0.1413, 0.1431, 0.7573], ["F", "2i", 0.3354, 0.7492, 0.0129], ["F", "2i", 0.3673, 0.7735, 0.4644]], "relaxed_in": "r²SCAN+U (U = 3 eV on Cu and 2.4 eV on Ni)", "before_relaxation": {"source": "a calculated one from the Alexandria database", "space_group": "P-1", "cell": {"a": 4.457, "b": 5.28, "c": 7.103, "alpha": 84.97, "beta": 88.86, "gamma": 85.6}, "sites": [["Cu", "1a", 0, 0, 0], ["Hg", "2i", 0.4175, 0.5165, 0.7416], ["Ni", "1b", 0, 0, 0.5], ["F", "2i", 0.1041, 0.2872, 0.301], ["F", "2i", 0.1355, 0.1432, 0.7576], ["F", "2i", 0.3343, 0.7468, 0.0082], ["F", "2i", 0.3706, 0.7757, 0.4659]]}}, "notes_on_the_results": {"notes": ["Through its 6 F, Cu shares edges with 2 Hg and 2 Ni, and corners with 6 Hg. Through its 7 F, Hg shares edges with 1 Cu, 2 Hg and 1 Ni, and corners with 3 Cu, 2 Hg and 3 Ni. Through its 6 F, Ni shares edges with 2 Cu and 2 Hg, and corners with 6 Hg.", "The formation energy is relative to Cu's fitted energy, solid Hg, Ni's fitted energy and F₂'s fitted energy.", "The magnetic order is undecided, since the lowest states are too close to rank with confidence.", "Occupations of the d shells' natural orbitals, out of 1 for each spin, with U = 3 eV on Cu and 2.4 eV on Ni: Cu, majority 1.00 × 2, 0.99 × 3 and minority 1.00 × 2, 0.99, 0.98, 0.23; Ni, majority 1.00 × 4, 0.99 and minority 1.00 × 3, 0.11, 0.09.", "The electrons with a U may settle in several states, and this is the lowest that a search found in this cell."]}, "run_times": {"relaxation_and_ground_state": ["The learned potential PET-OMat, first guess at the structure, which DFT may not use (12 atoms): 15 s on 4 vCPUs (AMD EPYC).", "Our DFT code, r²SCAN+U single point, 10 runs: from 8 s (12 atoms, 36 k-points, light settings) to 30 s (24 atoms, 18 k-points, spin-polarised, light settings) on 4 vCPUs (Intel Xeon), summing to 2.7 min.", "Our DFT code, r²SCAN+U single point, 11 runs (24 atoms, spin-polarised, light settings): from 6 s (20 k-points) to 14 s (24 k-points) on 16 vCPUs (Intel Xeon), summing to 1.9 min.", "Our DFT code, r²SCAN+U search for the lowest filling of the orbitals, 2 runs (spin-polarised, light settings): 21 s (24 atoms, 12 k-points) and 33 s (12 atoms, 18 k-points) on 4 vCPUs (Intel Xeon).", "Our DFT code, r²SCAN+U relaxation, 4 runs (spin-polarised): from 18 s (12 atoms, 252 k-points, 2 steps) to 44 s (24 atoms, 126 k-points, 4 steps) on 16 vCPUs, summing to 2.0 min.", "Our DFT code, r²SCAN+U single point with band energies, 3 runs (24 atoms, spin-polarised): from 11 s (20 k-points, bands at 13 k-points) to 73 s (126 k-points, bands at 130 k-points) on 16 vCPUs, summing to 2.0 min.", "Our DFT code, r²SCAN+U+SOC single point with band energies (24 atoms, 20 k-points, bands at 13 k-points): 68 s on 16 vCPUs (Intel Xeon).", "Together these used 2.1 vCPU-hours."]}}